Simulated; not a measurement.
{"formula": "NaNbSe2", "space_group": "P6_3/mmc", "property": "Seebeck coefficient against doping and temperature", "of": {"carriers": "holes"}, "method": {"name": "Boltzmann equation at a constant relaxation time, on r²SCAN's bands with spin–orbit coupling", "program": "The DFT code and BoltzTraP2 26.3.1", "known_error": "In our tests on 18 doped crystals with gaps under 1 eV in r²SCAN, it missed 76 measured coefficients by 24 μV/K in the median, and nine in ten by under 100. Our checks add no k-points between the lines that a note describes, so a value can occasionally be off by several times what they show, above all where many bands cross near an edge, as in a supercell."}, "notes": ["Each mass is that of one parabolic band with as many holes and the same conductivity or Seebeck coefficient. Those are of the holes alone, and count the undoped crystal's own among them.", "The values without an axis are for grains of all orientations side by side.", "While one sign of carrier conducts, the coefficient depends on how the relaxation time changes with energy, and not on its length. The second set of values has scattering in proportion to the density of states, which in doped crystals missed measurements by more, nearly always falling short, and sometimes had the wrong sign.", "Doping only moves the Fermi level in the static crystal's bands, which is crude at 10²¹ per cm³. Phonon drag and polarons are left out, and whether the crystal can be so doped or so heated isn't calculated."], "caution": "Some of these results are doubtful; see the notes after them.", "values": {"net_doping_per_cm3": [1e+18, 1e+19, 1e+20, 1e+21], "seebeck_coefficient_microvolt_per_K": {"300 K": [455, 261, null, 47], "600 K": [538, 374, 199, 88], "900 K": [null, 374, 266, 120]}, "seebeck_coefficient_with_scattering_by_density_of_states_microvolt_per_K": {"300 K": [406, 214, null, null], "600 K": [484, 296, null, null], "900 K": [278, 331, 166, 44]}, "seebeck_coefficient_by_axis_microvolt_per_K": {"a": {"300 K": [456, 263, 108, 54], "600 K": [555, 387, 216, 97], "900 K": [105, 407, 285, 130]}, "c": {"300 K": [453, null, null, null], "600 K": [512, null, null, null], "900 K": [null, null, null, null]}}, "conductivity_over_relaxation_time_1e18_per_ohm_m_s": {"300 K": [0.038, 0.38, 3.7, 32], "600 K": [0.038, 0.37, 3.6, 31], "900 K": [0.19, 0.39, 3.4, 29]}, "conductivity_over_relaxation_time_by_axis_1e18_per_ohm_m_s": {"a": {"300 K": [0.033, 0.33, 3.2, 36], "600 K": [0.034, 0.33, 3.3, 35], "900 K": [0.17, 0.37, 3.4, 33]}, "c": {"300 K": [0.049, null, null, null], "600 K": [0.046, null, null, null], "900 K": [null, null, null, null]}}, "undoped_seebeck_coefficient_microvolt_per_K": {"600 K": null, "900 K": null}, "undoped_seebeck_coefficient_with_scattering_by_density_of_states_microvolt_per_K": {"600 K": 378, "900 K": 231}, "undoped_seebeck_coefficient_by_axis_microvolt_per_K": {"a": {"600 K": -40, "900 K": 5}, "c": {"600 K": null, "900 K": null}}, "undoped_conductivity_over_relaxation_time_1e18_per_ohm_m_s": {"600 K": 0.01, "900 K": 0.19}, "undoped_conductivity_over_relaxation_time_by_axis_1e18_per_ohm_m_s": {"a": {"600 K": 0.0087, "900 K": 0.16}, "c": {"600 K": 0.014, "900 K": null}}, "undoped_carriers_of_each_sign_per_cm3": {"600 K": 1.3e+17, "900 K": 2.6e+18}, "fermi_level_below_the_valence_band_top_eV": {"300 K": [-0.07, -0.01, 0.1, 0.32], "600 K": [-0.2, -0.08, 0.07, 0.31], "900 K": [-0.28, -0.18, 0.01, 0.28]}, "conductivity_mass_in_electron_masses": {"300 K": [0.74, 0.74, 0.77, 0.88], "600 K": [0.77, 0.77, 0.79, 0.91], "900 K": [0.82, 0.82, 0.84, 0.96]}, "seebeck_mass_in_electron_masses": {"300 K": [0.74, 0.74, null, 1.6], "600 K": [0.9, 0.91, 1.0, 1.6], "900 K": [null, 1.1, 1.2, 1.5]}, "highest_power_factor_over_relaxation_time_1e10_W_per_m_K2_s": {"300 K": null, "600 K": 24, "900 K": null}, "doping_at_that_power_factor_per_cm3": {"300 K": null, "600 K": 9e+20, "900 K": null}, "seebeck_coefficient_at_that_power_factor_microvolt_per_K": {"300 K": null, "600 K": 94, "900 K": null}, "with_a_coefficient_of_at_least_100_microvolt_per_K": {"highest_power_factor_over_relaxation_time_1e10_W_per_m_K2_s": {"300 K": null, "600 K": 24}, "doping_at_that_power_factor_per_cm3": {"300 K": null, "600 K": 7e+20}, "seebeck_coefficient_at_that_power_factor_microvolt_per_K": {"300 K": null, "600 K": 101}}, "gap_of_these_bands_eV": 0.69}, "structure": {"cell": {"a": 3.565, "c": 14.838}, "sites": [["Na", "2a", 0, 0, 0], ["Nb", "2b", 0, 0, 0.25], ["Se", "4f", "1/3", "2/3", 0.1395]], "relaxed_in": "r²SCAN", "starting_structure": "a calculated one from the Materials Project"}, "ground_state": {"method": "r²SCAN", "program": "dft", "energy_above_hull_meV_per_atom": 0, "magnetic_order": "none"}, "notes_on_the_results": {"notes": ["The undoped crystal's own electrons and holes change the coefficient by 10 μV/K or more up to 10¹⁸ per cm³ at 600 K and up to 10¹⁹ at 900 K, and the second set's often at heavier doping and lower temperature too. Those values hang on the gap, and on giving electrons and holes the same relaxation time. r²SCAN usually makes a gap too narrow. HSE06 gives these bands a gap of 0.97 eV.", "The bands have a gap of 0.69 eV, against a gap of 0.70 eV without spin–orbit coupling.", "The sums count the calculated bands' states within 1.2 eV of the band edges, with BoltzTraP2's limit on the Fermi function's argument (fd._FD_XMAX) set to 60. For the second set, our script finds the mean squared velocity at each energy in bins of 0.005 meV, on up to eight randomly shifted k-meshes.", "BoltzTraP2 interpolated the bands from 235 k-points that symmetry leaves distinct, and misses further points near the edges by about 1 meV. The crystal's lattice planes lie up to 14.8 Å apart, so each k-point near a band edge was put on a line of 12 across the zone, at right angles to those planes. As a check, the sums were repeated with lines of half as many, and with a Fourier series that is smoother from one line to the next, each time with other random shifts. That changes the given tables of Seebeck coefficients and conductivities by 5% or less, with a coefficient's size taken as at least 86 μV/K and at most 500. Any that it changes by over 5%, or doesn't give, is null, as is an axis's coefficient wherever its conductivity is. So is any mass or power factor that rests on one, or itself changes by over 10%, or whose best doping isn't settled.", "The undoped values hang on the gap, and the coefficient above all on the assumption that electrons and holes have the same relaxation time. At 300 K so few carriers cross the gap that they aren't given.", "The highest power factor is sought among the dopings of 10¹⁷ to 10²¹ per cm³ that give the coefficient the carriers' own sign, and leave the Fermi level within 0.5 eV of the gap. At 600 K its coefficient is under 100 μV/K in size, so the carriers' own conduction of heat would leave a poor thermoelectric.", "The remaining notes are on the crystal's structure and ground state.", "At its size, the gap in r²SCAN is typically 20 to 40% too narrow, by our tests, and can be under half the real one."]}, "run_times": {"this_property": ["r²SCAN+SOC single point with band energies, 2 runs (8 atoms, 128 k-points): 11 s (bands at 32 k-points) and 18 s (bands at 103 k-points) on 16 vCPUs (AMD EPYC).", "r²SCAN+SOC single point with band energies (8 atoms, 128 k-points, bands at 146 k-points): 73 s on 4 vCPUs (Intel Xeon).", "BoltzTraP2, band interpolation and Boltzmann transport, 3 runs (8 atoms, 8 bands): from 10 s (136 irreducible k-points) to 16 s (235 irreducible k-points) on 4 vCPUs (AMD EPYC), summing to 39 s.", "Together these used 15 vCPU-minutes."]}}